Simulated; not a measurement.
{"conductor": "Ru (hcp)", "grain_boundary": "asymmetric 19.1° tilt boundary about [0001], (2 -3 1 0)/(1 -1 0 0)", "series": ["Asymmetric tilt boundaries about [0001] in Ru (hcp)"], "method_of_the_energies": "Plane-wave PAW DFT in our DFT code, at 0 K, without vibrations or spin–orbit coupling. The periodic cell has 326 atoms, and two boundaries about 24 Å apart, which an inversion makes alike. r²SCAN relaxed its atoms (to 0.015 eV/Å, on a coarser mesh, and without the program's test for saddles) and its third vector. The energies are single points on a mesh of 22 k-points in the whole zone, in a single layer along the normal, with a Gaussian smearing of 0.15 eV extrapolated to none, and with the search for lower electronic states on. Those in PBEsol and RPBE are on r²SCAN's structures, scaled evenly to each method's own bulk volume. The plane waves fade out smoothly around 450 eV in r²SCAN, 450 eV in PBEsol and 450 eV in RPBE. The boundary's energy is the excess over the perfect crystal, strained as each grain is, on the same k-points in the plane, so that much of their error cancels.", "method_of_the_resistance": "Landauer transmission at zero bias between two semi-infinite perfect crystals, from plane-wave PAW DFT in our DFT code, in r²SCAN, PBEsol and LAK (the meta-GGA of Lebeda, Aschebrock and Kümmel), all on one structure. The junction's potential comes from a slab of 369 atoms, with about 15 Å or more of each crystal, k-points that span 38 Å or more, a Gaussian smearing of 0.1 eV and no search for lower electronic states. Each crystal's potential comes from a bulk run of its own. The plane waves fade out smoothly around 450 eV in r²SCAN, 360 eV in PBEsol and 570 eV in LAK. The conductance per area, G, is averaged over the electrons' energies at 300 K, with the atoms at rest, and is summed over 68 inequivalent k-points in r²SCAN, on a fixed mesh of 22×6. With G₁ and G₂ the perfect crystals' ballistic conductances, the specific resistance is 1/G − (1/G₁ + 1/G₂)/2, a formula that takes the arriving electrons' directions to be randomised. 1 fΩ m² is 10⁻¹⁵ Ω m². The junction is one boundary of the periodic cell, cut midway to the next on each side, and not relaxed again. The program's second, refined self-consistent run was left out.", "structure_found_by": "Learned potentials only proposed the structures. 2 independent searches, and one more from their best, made 1,819 trials on the learned NEP89 and PET-MAD-XS, many with annealing, that varied the grains' slide and the boundary's number of atoms. The learned PET-MAD ranked the best. r²SCAN relaxed 5 candidates, and this is the lowest that ended soundly, as the relaxation's mesh ranked them. No larger repeat was tried, and the search kept the boundary to a layer about 10 Å thick.", "tests": "These tests began from our usual meshes, which have a single layer of k-points along the normal. We tested one randomly drawn high-angle boundary in each of nine conductors, in r²SCAN. Grains about 1.7 times as thick changed the energy by at most 3%. Outside MoSi2, they changed the resistance by 4% in Cu and by under 2% in the rest. In six, 18 Å of each crystal in place of 11, and a finer sum over k-points, each changed the resistance by under 1%. MoSi2's changed by 7% with a longer slab and by 2% with a finer sum. Searches twice as long, from other seeds, changed the energy by at most 1.9% for eight boundaries in elemental metals and eight in compounds, but two of their resistances by 5 and 9%. For one boundary each in CoAl, RhAl, IrAl, NiSi and NiSi2, 22 Å of each crystal in place of 15 changed the resistance by at most 0.4%, though a crystal's potential had strayed by up to 0.5 eV. On 15 ordered grain boundaries in 11 conductors, 25 Å of each crystal in the slab changed the resistance by at most 0.5%. As a second code, SIESTA with TBtrans repeated 21 of our smaller general boundaries and faults in PBEsol, on the same structures and by the same formula. Of those, 9 had guests, and all were drawn at random. Our DFT code's whole resistance differed from SIESTA's by a median 0.9%, and by at most 19%.", "lab_check": "This method missed its lab check. As a share of what measured polycrystals show for each boundary crossed, which is itself uncertain by up to twofold, the median resistance of three to five clean general boundaries was about 110% in Al, 30% in Cu and 30% in Ni. Against less certain measurements it was about 110% in Ag, 50% in Au and 90% in Mo. In Zn the search gave too few boundaries to compare. Earlier studies by this method missed too, as real boundaries in bulk metals resisted more than the calculated ones. These energies haven't been compared with measurements.", "geometry": {"chosen": "As one of a series of tilts about [0001], with unlike planes on the two sides.", "lower grain": {"plane": "(2 -3 1 0)", "along_x": "[0 0 0 -1]"}, "upper grain": {"plane": "(1 -1 0 0)", "along_x": "[0 0 0 -1]"}, "disorientation_deg": 19, "that_smallest_equivalent_rotation's_axis_from_the_boundary's_normal_deg": 90, "largest_strain_of_either_grain_in_the_plane_percent": 0.4, "r²SCAN_lattice_constants_A": [2.704, 2.704, 4.262]}, "energy_J_m2": {"r²SCAN": 2.02, "PBEsol": 2.14, "RPBE": 1.84}, "resistance": {"r²SCAN": {"specific_resistance_fOhm_m2": 0.681, "conductance_per_fOhm_m2": 0.7246, "perfect_crystal's_ballistic_conductance_per_fOhm_m2": {"lower grain": 1.45, "upper grain": 1.41}, "percent_of_channels_reflected": {"lower grain": 50.1, "upper grain": 48.6}, "percent_that_must_reflect_for_want_of_a_channel_at_the_same_wavevector_of_this_cell": {"lower grain": 5.0, "upper grain": 3.0}, "change_in_the_resistance_on_every_other_k_point_percent": 2.0}, "PBEsol": {"specific_resistance_fOhm_m2": 0.681, "conductance_per_fOhm_m2": 0.7213, "perfect_crystal's_ballistic_conductance_per_fOhm_m2": {"lower grain": 1.44, "upper grain": 1.4}, "percent_of_channels_reflected": {"lower grain": 49.9, "upper grain": 48.4}, "percent_that_must_reflect_for_want_of_a_channel_at_the_same_wavevector_of_this_cell": {"lower grain": 6.0, "upper grain": 3.0}, "change_in_the_resistance_on_every_other_k_point_percent": 2.5}, "LAK": {"specific_resistance_fOhm_m2": 0.686, "conductance_per_fOhm_m2": 0.7231, "perfect_crystal's_ballistic_conductance_per_fOhm_m2": {"lower grain": 1.46, "upper grain": 1.42}, "percent_of_channels_reflected": {"lower grain": 50.4, "upper grain": 48.9}, "percent_that_must_reflect_for_want_of_a_channel_at_the_same_wavevector_of_this_cell": {"lower grain": 5.0, "upper grain": 2.0}, "change_in_the_resistance_on_every_other_k_point_percent": 1.8}}, "its_range_across_methods_as_percent_of_their_mean": 0.9, "resistivity_that_one_such_boundary_across_a_line_every_10_nm_would_add_uOhm_cm": {"r²SCAN": 6.81, "PBEsol": 6.81, "LAK": 6.86}, "resistance_over_that_of_a_wall_that_scatters_every_electron_at_random": {"r²SCAN": 0.97, "PBEsol": 0.97, "LAK": 0.99}, "copper_by_the_same_methods": {"of": "the mean of six asymmetric high-angle grain boundaries", "specific_resistance_fOhm_m2": {"r²SCAN": 0.185, "PBEsol": 0.184, "LAK": 0.19}, "this_one's_over_that": {"r²SCAN": 3.7, "PBEsol": 3.7, "LAK": 3.6}}, "another_form_of_this_boundary": {"about": "In r²SCAN, the next form, as the relaxation's mesh ranked them.", "energy_J_m2": 2.06, "specific_resistance_fOhm_m2": 0.671}, "the_boundary": {"about": "In r²SCAN, against the perfect crystal with as many atoms. An atom is disturbed if its dozen or so nearest neighbours lie, as a root mean square, over 0.26 Å from their places on either side.", "repeat's_area_A2": 91.8, "excess_volume_A3_per_A2": 0.3, "disturbed_atoms_per_nm2": 31.6, "thickness_of_their_layer_A": 6.4, "change_in_pairs_within_3.24_A_per_nm2": {"Ru–Ru": -9.8}, "shortest_distances_A": {"Ru–Ru": {"here": 2.35, "in_the_bulk": 2.64}}, "roomiest_hole's_distance_to_its_atoms_A": {"here": 2.06, "in_the_bulk": 1.89}}, "structure": {"repeat_in_the_plane_A": [[4.2623, 0.0, 0.0], [0.0, 21.548, 0.0]], "lower_crystal": {"fills_the_heights_below_A": 0.0, "vectors_A": [[-4.2623, 0.0, 0.0], [0.0, -7.1827, 0.0], [0.0, -2.5653, 0.884]], "atoms_A": [["Ru", 5.328, 2.308, -1.621], ["Ru", 3.197, 2.822, -0.147]]}, "atoms_between_A": [["Ru", 1.066, 18.733, 0.101], ["Ru", 1.066, 11.543, 0.136], ["Ru", 1.066, 4.353, 0.207], ["Ru", 3.197, 14.627, 0.69], ["Ru", 3.196, 0.261, 0.74], ["Ru", 3.196, 7.438, 0.779], ["Ru", 1.066, 16.166, 0.97], ["Ru", 1.066, 8.977, 1.05], ["Ru", 1.066, 1.792, 1.073], ["Ru", 3.197, 19.249, 1.58], ["Ru", 3.198, 12.05, 1.608], ["Ru", 3.197, 4.874, 1.686], ["Ru", 1.066, 13.596, 1.868], ["Ru", 1.066, 20.784, 1.908], ["Ru", 1.067, 6.414, 1.962], ["Ru", 3.197, 16.679, 2.437], ["Ru", 3.197, 9.485, 2.529], ["Ru", 3.197, 2.309, 2.559], ["Ru", 1.066, 18.214, 2.739], ["Ru", 1.066, 11.022, 2.797], ["Ru", 1.067, 3.842, 2.864], ["Ru", 3.198, 14.105, 3.328], ["Ru", 3.198, 21.307, 3.394], ["Ru", 3.198, 6.93, 3.429], ["Ru", 1.067, 15.649, 3.608], ["Ru", 1.067, 8.469, 3.727], ["Ru", 1.067, 1.288, 3.741], ["Ru", 3.198, 18.737, 4.212], ["Ru", 3.197, 11.53, 4.266], ["Ru", 3.197, 4.35, 4.356], ["Ru", 1.068, 13.067, 4.498], ["Ru", 1.067, 20.272, 4.534], ["Ru", 1.067, 5.908, 4.601], ["Ru", 3.198, 16.158, 5.083], ["Ru", 3.198, 8.986, 5.209], ["Ru", 3.198, 1.789, 5.244], ["Ru", 1.067, 17.711, 5.387], ["Ru", 1.067, 10.526, 5.494], ["Ru", 1.067, 3.32, 5.573], ["Ru", 3.198, 13.597, 5.946], ["Ru", 3.198, 20.775, 6.023], ["Ru", 3.198, 6.436, 6.059], ["Ru", 1.067, 15.111, 6.222], ["Ru", 1.067, 7.97, 6.388], ["Ru", 1.068, 0.749, 6.41], ["Ru", 3.2, 18.211, 6.834], ["Ru", 3.199, 11.058, 6.994], ["Ru", 3.199, 3.815, 7.071], ["Ru", 1.067, 12.636, 7.156], ["Ru", 1.068, 19.742, 7.161], ["Ru", 1.067, 5.407, 7.204], ["Ru", 3.198, 15.612, 7.667], ["Ru", 3.198, 8.516, 7.904], ["Ru", 1.068, 17.128, 7.922], ["Ru", 3.198, 1.236, 7.943], ["Ru", 1.068, 10.042, 8.209], ["Ru", 1.067, 2.745, 8.237], ["Ru", 3.199, 13.152, 8.581], ["Ru", 3.199, 20.241, 8.641], ["Ru", 3.199, 5.982, 8.653], ["Ru", 1.068, 14.704, 8.947], ["Ru", 1.067, 7.505, 9.114], ["Ru", 1.067, 0.186, 9.18], ["Ru", 3.199, 17.539, 9.403], ["Ru", 1.068, 19.089, 9.644], ["Ru", 3.198, 10.6, 9.678], ["Ru", 1.067, 4.941, 9.702], ["Ru", 1.067, 12.205, 9.708], ["Ru", 3.199, 3.178, 9.819], ["Ru", 3.199, 15.502, 10.595], ["Ru", 3.199, 7.993, 10.666], ["Ru", 3.2, 0.406, 10.748], ["Ru", 1.068, 9.444, 11.001], ["Ru", 3.199, 19.206, 11.137], ["Ru", 3.198, 12.967, 11.144], ["Ru", 3.199, 5.385, 11.178], ["Ru", 1.069, 1.658, 11.465], ["Ru", 1.069, 17.384, 11.573], ["Ru", 1.068, 14.557, 11.647], ["Ru", 1.069, 6.883, 11.732], ["Ru", 1.068, 20.606, 11.741], ["Ru", 1.07, 3.968, 11.896], ["Ru", 1.069, 11.676, 12.083], ["Ru", 3.201, 9.515, 13.076], ["Ru", 3.2, 17.46, 13.188], ["Ru", 3.2, 14.776, 13.197], ["Ru", 3.2, 1.441, 13.266], ["Ru", 3.199, 6.837, 13.303], ["Ru", 3.199, 20.336, 13.34], ["Ru", 3.201, 4.071, 13.424], ["Ru", 3.201, 12.071, 13.527], ["Ru", 1.07, 18.861, 13.934], ["Ru", 1.068, 16.149, 13.981], ["Ru", 1.069, 8.145, 14.044], ["Ru", 1.069, 5.468, 14.099], ["Ru", 1.068, 0.086, 14.115], ["Ru", 1.069, 13.491, 14.127], ["Ru", 1.069, 2.724, 14.179], ["Ru", 1.069, 10.717, 14.301], ["Ru", 3.199, 18.874, 15.528], ["Ru", 3.201, 16.181, 15.572], ["Ru", 3.2, 8.148, 15.631], ["Ru", 3.201, 0.081, 15.636], ["Ru", 3.2, 5.442, 15.639], ["Ru", 3.2, 13.496, 15.672], ["Ru", 3.2, 2.732, 15.707], ["Ru", 3.2, 10.77, 15.787], ["Ru", 1.069, 17.543, 16.351], ["Ru", 1.069, 20.238, 16.362], ["Ru", 1.069, 14.849, 16.426], ["Ru", 1.069, 6.787, 16.428], ["Ru", 1.069, 4.087, 16.451], ["Ru", 1.069, 1.389, 16.47], ["Ru", 1.069, 12.146, 16.482], ["Ru", 1.069, 9.431, 16.532], ["Ru", 3.2, 17.545, 17.937], ["Ru", 3.2, 20.226, 17.947], ["Ru", 3.2, 14.864, 17.997], ["Ru", 3.2, 6.775, 18.003], ["Ru", 3.2, 4.088, 18.012], ["Ru", 3.2, 1.375, 18.02], ["Ru", 3.2, 12.166, 18.025], ["Ru", 3.2, 9.444, 18.064], ["Ru", 1.069, 18.886, 18.742], ["Ru", 1.069, 16.213, 18.743], ["Ru", 1.069, 0.018, 18.769], ["Ru", 1.069, 2.733, 18.792], ["Ru", 1.069, 5.43, 18.797], ["Ru", 1.069, 13.523, 18.798], ["Ru", 1.069, 10.811, 18.817], ["Ru", 1.069, 8.103, 18.824], ["Ru", 3.2, 18.893, 20.313], ["Ru", 3.2, 16.211, 20.315], ["Ru", 3.2, 0.026, 20.33], ["Ru", 3.2, 2.725, 20.347], ["Ru", 3.2, 13.517, 20.352], ["Ru", 3.2, 5.418, 20.358], ["Ru", 3.201, 10.815, 20.369], ["Ru", 3.2, 8.105, 20.376], ["Ru", 1.069, 17.554, 21.108], ["Ru", 1.069, 20.232, 21.118], ["Ru", 1.069, 14.868, 21.123], ["Ru", 1.069, 1.372, 21.126], ["Ru", 1.069, 4.068, 21.139], ["Ru", 1.069, 12.169, 21.142], ["Ru", 1.069, 9.461, 21.147], ["Ru", 1.069, 6.76, 21.151], ["Ru", 3.2, 17.554, 22.671], ["Ru", 3.2, 14.866, 22.682], ["Ru", 3.2, 20.234, 22.683], ["Ru", 3.2, 1.374, 22.685], ["Ru", 3.2, 12.167, 22.695], ["Ru", 3.2, 9.463, 22.697], ["Ru", 3.2, 4.068, 22.697], ["Ru", 3.2, 6.761, 22.705], ["Ru", 1.069, 16.212, 23.465], ["Ru", 1.069, 13.52, 23.467], ["Ru", 1.069, 18.892, 23.471], ["Ru", 1.069, 0.031, 23.474], ["Ru", 1.069, 10.816, 23.477], ["Ru", 1.069, 8.112, 23.479], ["Ru", 1.069, 2.72, 23.48], ["Ru", 1.069, 5.411, 23.487]], "upper_crystal": {"fills_the_heights_above_A": 24.256, "vectors_A": [[0.0, 2.6935, 0.0], [-4.2623, 0.0, 0.0], [0.0, -1.3468, 2.3449]], "atoms_A": [["Ru", 1.069, 5.424, 23.475], ["Ru", -1.062, 5.424, 25.037]]}}, "run_times": ["r²SCAN relaxation of the bulk, in our DFT code (2 atoms): 11 s on 16 vCPUs (AMD EPYC).", "r²SCAN relaxation of the two strained crystals, in our DFT code (2 atoms): 22 s on one H200.", "search for the boundary's low forms, on the learned potentials NEP89, PET-MAD-XS and PET-MAD, 3 runs: 3,389 to 3,456 s each on 32 vCPUs (AMD EPYC, Intel Xeon).", "r²SCAN relaxation of a form of the boundary, in our DFT code, 5 runs (324 to 332 atoms): 22 to 38 s each on one H200.", "r²SCAN single points of the grains' perfect crystals, in our DFT code, 2 runs (2 atoms): 11 to 21 s each on one H200.", "r²SCAN single point of the bicrystal, in our DFT code, 2 runs (324 to 326 atoms): 145 s each on one H200.", "PBEsol relaxation of the bulk, in our DFT code (2 atoms): 8 s on 16 vCPUs (AMD EPYC).", "PBEsol single point of the bicrystal, in our DFT code (326 atoms): 66 s on one H200.", "PBEsol single points of the grains' perfect crystals, in our DFT code (2 atoms): 12 s on one H200.", "RPBE relaxation of the bulk, in our DFT code (2 atoms): 9 s on 16 vCPUs (AMD EPYC).", "RPBE single point of the bicrystal, in our DFT code (326 atoms): 74 s on one H200.", "RPBE single points of the grains' perfect crystals, in our DFT code (2 atoms): 17 s on one H200.", "r²SCAN transmission in our DFT code, 2 runs (368 to 369 atoms): 271 to 284 s each on one H200.", "PBEsol transmission in our DFT code (369 atoms): 227 s on one H200.", "LAK transmission in our DFT code (369 atoms): 387 s on one H200."]}